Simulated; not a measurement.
{"formula": "BaNi2As4", "space_group": "Fddd", "property": "electric field gradients and quadrupole couplings", "method": {"name": "r²SCAN", "program": "our DFT code", "known_error": "In our tests on 74 crystals, 83 quadrupole couplings of various elements lay typically 10% from the measured ones, and within 25% four times in five, though small ones can be far off."}, "notes": ["The gradients are for atoms at rest. Vzz is the tensor's principal value of largest size. A coupling is the size of eQVzz/h, for the isotope's tabulated quadrupole moment Q (Stone, IAEA, INDC(NDS)-0833, 2021).", "The gradient at Ni is less sure than the known error says. In our repeats of gradients over 0.3 × 10²¹ V/m² that passed our other checks, our DFT code's and VASP's sizes differed by over a quarter at 17 of 48 sites of Ni and 12 of 44 of Ir, against 4% of all others."], "caution": "Some of these results are doubtful; see the notes after them.", "values": {"sites": {"Ba": {"Vzz_1e21_V_per_m2": 4.34, "asymmetry": 0.6, "isotope": "137Ba", "quadrupole_coupling_size_MHz": 24.8, "highest_NQR_line_MHz": 13.1}, "Ni": {"Vzz_1e21_V_per_m2": -1.54, "asymmetry": 0.58, "isotope": "61Ni", "quadrupole_coupling_size_MHz": 6.02, "highest_NQR_line_MHz": 3.17}, "As": {"Vzz_1e21_V_per_m2": -18.4, "asymmetry": 0.89, "Vzz_axis": "at 47° to its shortest bond (to Ni)", "isotope": "75As", "quadrupole_coupling_size_MHz": 138, "highest_NQR_line_MHz": 77.7}}}, "structure": {"origin_choice": 2, "cell": {"a": 5.662, "b": 10.248, "c": 20.152}, "sites": [["Ba", "8a", 0.125, 0.125, 0.125], ["Ni", "16g", 0.125, 0.125, 0.5043], ["As", "32h", 0.0705, 0.3143, 0.564]], "relaxed_in": "r²SCAN", "starting_structure": "a calculated one, made by putting other elements into a structure from the Materials Project or the Crystallography Open Database and relaxing it with the learned potential PET-OMat"}, "ground_state": {"method": "r²SCAN", "program": "our DFT code", "energy_above_hull_meV_per_atom": 36, "magnetic_order": "none"}, "notes_on_the_results": {"notes": ["By Löwdin's projections, As's p orbital along the axis of Vzz holds 1.39 electrons, and the two across it 1.09 each on average. These counts move charge from anions to cations, so they compare only between sites with like neighbours, and to about 0.03 electron. In our tests such counts followed large changes of a gradient, but not always those of about 10%.", "At Ba and Ni, a coarser mesh of k-points may change the gradient by up to a quarter, or by 0.04 × 10²¹ V/m² where it is small.", "Where the asymmetry is near 1, Vzz's sign and axis say little."]}, "run_times": {"this_property": ["Our DFT code, r²SCAN single point with electric field gradients, 2 runs (14 atoms): 9 s (320 k-points) and 30 s (675 k-points) on 16 vCPUs.", "Our DFT code, r²SCAN single point (14 atoms, 320 k-points): 20 s on 16 vCPUs (AMD EPYC).", "Together these used 16 vCPU-minutes."]}}